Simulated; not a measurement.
{"title": "Co-reactant's ligand exchange, on α-cristobalite SiO₂(101) with 4.9 single silanols per nm²: first ZrCp(NMe₂)₃ binds at O–H and loses NMe₂ as HNMe₂; and in this step H₂O replaces the grafted group's Cp with OH, releasing CpH", "sort": "co-reactant's ligand exchange", "process": "Steps of this sort occur in a co-reactant's half-cycle of atomic layer deposition. These molecules and this surface are one of many combinations that were calculated for comparison, and need not be a working process.", "equation": "O–Zr(C₅H₅)(NMe₂)₂* + H₂O → O–Zr(NMe₂)₂(OH)* + CpH", "notation": "A star marks what is bound to the surface. The atoms before a grafted atom count the surface's hydrogens that its ligands have taken, and it may be bonded to more. Cp is cyclopentadienyl and NMe₂ is dimethylamido.", "surface": "α-cristobalite SiO₂(101) with 4.9 single silanols per nm², carrying the product of O–H* + ZrCp(NMe₂)₃ → O–Zr(C₅H₅)(NMe₂)₂* + HNMe₂. Its Zr atom is bonded to one O of the face's own", "molecules": ["ZrCp(NMe₂)₃, (cyclopentadienyl)tris(dimethylamido)zirconium", "H₂O, water", "CpH, cyclopentadiene"], "series": [{"series": "on α-cristobalite SiO₂(101) with 4.9 single silanols per nm²: first M(C₅H₅)(NMe₂)₃ binds at O–H and loses NMe₂ as HNMe₂; and in this step H₂O replaces the grafted group's Cp with OH, releasing CpH", "what_changes": "the central atom M", "here": "Zr"}, {"series": "on α-cristobalite SiO₂(101) with 4.9 single silanols per nm²: first ZrCp(NMe₂)₃ binds at O–H and loses NMe₂ as HNMe₂; and in this step H₂O replaces the grafted group's L with OH, releasing HL", "what_changes": "which ligand L reacts", "here": "Cp"}, {"series": "on α-cristobalite SiO₂(101) with 4.9 single silanols per nm²: first ZrCp(NMe₂)₃ binds at O–H and loses NMe₂ as HNMe₂; and in this step HY replaces the grafted group's Cp with Y, releasing CpH", "what_changes": "the molecule HY", "here": "H₂O"}], "method": {"slab": "The slab was cut from the bulk crystal, with two sheets of tetrahedra. Its lowest layers are held at the bulk's places, and their cut bonds are capped with H. Its top was annealed with the learned potential PET-MAD-S 1.6, and r²SCAN+rVV10 then chose among several forms. The cell has r²SCAN+rVV10's own lattice constants. For this record DFT relaxed all but the 40 held atoms of the slab's 140 (ZrSi₃₂C₉H₃₂N₂O₆₄), in a periodic cell of 12.86 by 12.86 Å at 99° (1.63 nm²) that is 27.5 Å high. Any DFT that went into making the slab beforehand, as for its lattice constants, was done in our DFT code, another plane-wave PAW code.", "dft": "Plane-wave PAW DFT in VASP 6.6.1, with a cutoff of 500 eV, the Γ point alone, Gaussian smearing of 0.01 eV and a dipole correction. Each gas is one molecule in a box, at the same cutoff. The PAW datasets are VASP's C_GW_new, H_GW, N_GW_new, O_GW_new, Si and Zr_sv_GW, whose projectors are applied in real space on slabs. Structures were converged on r²SCAN+rVV10's own forces, to 0.03 eV/Å unless a doubt says otherwise, by our optimiser, in which a learned potential only chooses the next point. Each energy is then a single point from a fresh start, with its total moment held at a whole number. Where a closed shell on a slab had orbitals that polarise easily, or a narrow gap, a start with opposed moments was tried too, and a triplet if that won, if the gap was narrow or, in r²SCAN+rVV10, if one atom had filled and empty levels close together. A molecule with a small gap was tried at other total moments. Other methods began from r²SCAN+rVV10's moments, and on a slab kept an open shell's total. The lowest state is given, and that search can miss a lower one. The values in HSE06-D3(BJ), rev-vdW-DF2 and RPBE are such single points on r²SCAN+rVV10's structures, and not those methods' own minima or saddles. RPBE has no dispersion term, so can put a state that dispersion binds, as it does a large adsorbed molecule, far too high. Short launches in RPBE start each run, seed its spins, and print the charges of r²SCAN+rVV10's orbitals, which they then hold still. Their energies and forces, of which VASP can warn, aren't used.", "search": "Paths were searched with the potential PET-MAD (PET-MAD-S 1.6, learned from r²SCAN without spin), with D3(BJ) added. From 2 choices of reacting atoms it relaxed 208 poses with the bonds half made, tried to climb from 21 of them to saddles, and drove the bonds from 20 other starts, and found 26 paths, repeats included. A second learned potential made 136 further searches for saddles and relaxed 200 poses of the adsorbed gas. 9 of the lowest paths were then tried in DFT. The record gives one that runs downhill from the gas if there is one, and otherwise the lowest, preferring those without side reactions. Each saddle has a negative curvature in DFT, and was followed down on both sides. A lower path, or another reaction altogether, may exist. Any barrier between the gas and the path's start wasn't searched for in DFT.", "clusters": "A value “on a cluster” is the slab's in HSE06-D3(BJ), plus the named method's less HSE06-D3(BJ)'s on C6H18N2O3SiZr, which is cut from each structure around the reacting atoms, with H on its 7 cut bonds. A gas is its own cluster. Those runs are PySCF's, all-electron and scalar-relativistic (X2C), with density fitting and no counterpoise correction. The functionals are in x2c-TZVPPall with added diffuse functions, and the VV10 and rVV10 terms are evaluated on densities that were converged without them. Whatever the cluster leaves out, such as most of a molecule's binding by dispersion, stays the hybrid's. As a test of the cut, the change from r²SCAN+rVV10 to HSE06-D3(BJ) in the barrier differs by 0.05 eV between cluster and slab, or 4% of that value. In six other cases, ωB97M-V's values on a cluster lay a mean 0.07 eV (6%) from its values on the whole slab in our DFT code, mostly binding more, and 0.19 eV (25%) for one adsorption.", "zero_point_terms": "They are harmonic, from the vibrations of 14 atoms at and around the reacting bonds, with all the others held. Each is for r²SCAN+rVV10's own states, and needn't suit a method whose value is between others. DFT's are from central differences of 0.03 Å, which soften the turning of an X–H, so that a free H₂'s or HF's reads up to about 200i cm⁻¹. "}, "known_errors": ["This sort of step missed our check against measurements. Against 4 measured apparent activation energies, of silanes with silica's OH and of water with Al–CH₃, with zero-point terms added, r²SCAN+rVV10 was off by 0.27 eV on average (31% of their mean size), and too low in 2. On the same structures the error was 0.26 eV (30%) in HSE06-D3(BJ), 0.28 eV (33%) in rev-vdW-DF2, 0.48 eV (56%) in RPBE. Of 5 differences over 0.3 eV between those cases, r²SCAN+rVV10 had the right sign in 3, and was off by 0.45 eV (55%) on average. One reference was measured in supercritical CO₂, and one is our slope through two measured rates. No barrier of a metal precursor, or on a nitride, was checked. As a rough test of energies, one molecule's ligand exchanges in r²SCAN+rVV10 released this share of a whole cycle's measured heat, which includes the film's condensation: 72% for Al₂O₃. These checks, and any counts of repeated searches, are from calculations in our DFT code, another code. On our DFT code's structures for 81 cases, VASP's barriers and energies differed from that code's by a mean 0.016 eV in r²SCAN+rVV10 (1.4% of their mean size), by 0.009 eV or less in HSE06-D3(BJ) and RPBE (under 1%), and by 0.031 eV in rev-vdW-DF2 (3%). In the 38 quickest of 64 cases that were repeated whole, r²SCAN+rVV10's values differed by a median 0.013 eV (1%). But three of those searches ended with another path or site, and had values up to fourfold, or 1.5 eV, apart.", "In 97 random steps of this kind, searched with one potential, a second search with twice the tries found a path more than 0.1 eV lower, or one with no barrier, in 16, where barriers averaged 0.9 eV. Three slower ones hadn't ended, and neither search can find a mechanism that wasn't among its routes.", "In our DFT code, a finer k-mesh moved barriers and reaction energies by under 0.01 eV on average (under 1%), and by 0.17 eV at most.", "Energies are electronic ones, extrapolated to no smearing, with no zero-point, thermal or entropy terms and no spin–orbit coupling. They hold for this slab and coverage, and the slab's size wasn't varied for this case."], "doubts": ["Some of these results are doubtful; see the notes after them."], "reacting_bonds": {"site_and_mechanism": "at the grafted Zr, with the molecule's hydrogen going straight to the C₅H₅", "bonds_to_form": ["H142–C113", "Zr112–O141"], "bonds_to_break": ["O141–H142"], "bonds_free_to_break_or_stay": ["Zr112–C113", "Zr112–C114", "Zr112–C115", "Zr112–C116", "Zr112–C117"]}, "outcome": "One saddle was found on the path.", "values": [{"quantity": "barrier", "definition": "The energy of the saddle less that of the adsorbed complex. The path itself starts 0.81 eV above the latter, and no barrier between those two was calculated.", "eV": {"r²SCAN+rVV10": 1.14, "HSE06-D3(BJ)": 1.27, "rev-vdW-DF2": 1.09, "RPBE": 1.14, "ωB97M-V on a cluster": 1.33}, "agreement": "The slab's 3 methods with dispersion span 0.18 eV, or 16% of r²SCAN+rVV10's value.", "zero_point_term_to_add_eV": {"r²SCAN+rVV10": -0.18}}, {"quantity": "saddle's energy from the gas", "definition": "The energy of the saddle less that of the reactants apart. It's negative where the saddle lies below the gas's level.", "eV": {"r²SCAN+rVV10": 0.33, "HSE06-D3(BJ)": 0.5, "rev-vdW-DF2": 0.36, "RPBE": 0.8, "ωB97M-V on a cluster": 0.57}, "agreement": "The slab's 3 methods with dispersion agree on the sign, and span 0.17 eV, or 52% of r²SCAN+rVV10's value. RPBE, without dispersion, has the same sign as r²SCAN+rVV10.", "zero_point_term_to_add_eV": {"r²SCAN+rVV10": -0.07}}, {"quantity": "reverse barrier", "definition": "The energy of the saddle less that of the path's end.", "eV": {"r²SCAN+rVV10": 0.5, "HSE06-D3(BJ)": 0.64, "rev-vdW-DF2": 0.55, "RPBE": 0.89, "ωB97M-V on a cluster": 0.77}, "agreement": "The slab's 3 methods with dispersion span 0.14 eV, or 28% of r²SCAN+rVV10's value.", "zero_point_term_to_add_eV": {"r²SCAN+rVV10": -0.09}}, {"quantity": "adsorption energy", "definition": "The energy of the adsorbed complex less that of the reactants apart. It's negative where the gas binds, before it reacts. Only places near the reacting sites were searched.", "eV": {"r²SCAN+rVV10": -0.81, "HSE06-D3(BJ)": -0.77, "rev-vdW-DF2": -0.73, "RPBE": -0.34, "ωB97M-V on a cluster": -0.76}, "agreement": "The slab's 3 methods with dispersion agree on the sign, and span 0.08 eV, or 10% of r²SCAN+rVV10's value. RPBE, without dispersion, has the same sign as r²SCAN+rVV10.", "zero_point_term_to_add_eV": {"r²SCAN+rVV10": 0.11}}, {"quantity": "reaction energy", "definition": "The energy of the products apart less that of the reactants apart. It's negative where the step releases energy. The surface after was relaxed from this path's end, and may not be in its lowest form.", "eV": {"r²SCAN+rVV10": 0.32, "HSE06-D3(BJ)": 0.38, "rev-vdW-DF2": 0.26, "RPBE": -0.28, "ωB97M-V on a cluster": 0.28}, "agreement": "The slab's 3 methods with dispersion agree on the sign, and span 0.12 eV, or 38% of r²SCAN+rVV10's value. RPBE, without dispersion, has the opposite sign to r²SCAN+rVV10.", "zero_point_term_to_add_eV": {"r²SCAN+rVV10": -0.01}}, {"quantity": "reaction energy before anything leaves", "definition": "The energy of the path's end less that of the reactants apart.", "eV": {"r²SCAN+rVV10": -0.17, "HSE06-D3(BJ)": -0.13, "rev-vdW-DF2": -0.19, "RPBE": -0.09, "ωB97M-V on a cluster": -0.2}, "agreement": "The slab's 3 methods with dispersion agree on the sign, and span 0.06 eV, or 35% of r²SCAN+rVV10's value. RPBE, without dispersion, has the same sign as r²SCAN+rVV10.", "zero_point_term_to_add_eV": {"r²SCAN+rVV10": 0.02}}, {"quantity": "desorption energy of what leaves", "definition": "The energy of the products apart less that of the path's end. It includes the surface's relaxation afterwards, and no barrier to it was searched for.", "eV": {"r²SCAN+rVV10": 0.5, "HSE06-D3(BJ)": 0.51, "rev-vdW-DF2": 0.44, "RPBE": -0.18, "ωB97M-V on a cluster": 0.48}, "agreement": "The slab's 3 methods with dispersion agree on the sign, and span 0.07 eV, or 14% of r²SCAN+rVV10's value. RPBE, without dispersion, has the opposite sign to r²SCAN+rVV10.", "zero_point_term_to_add_eV": {"r²SCAN+rVV10": -0.04}}], "rate_constants": {"about": "log₁₀ of rates in s⁻¹ over one saddle at one site, by harmonic transition-state theory. Each takes its method's energies, and r²SCAN+rVV10's quantum vibrations of the atoms that the zero-point terms cover, with those under 50 cm⁻¹ raised to that. The spread is that of the methods with dispersion. It isn't the whole error, since tunnelling, other paths, anharmonic motion and the other atoms' entropy are left out. None is given where a barrier is too low for the theory, or from a molecule that the method binds by under 3kT. They haven't been checked against measurements, and aren't rates of growth or etching.", "tables": [{"of": "From the gas over the saddle. It's for a free site and an ideal gas at 1 Torr, and holds while adsorbed molecules mostly desorb again. None is given where they would mostly fill the site.", "rates": [{"celsius": 100, "log10_per_second": {"r²SCAN+rVV10": -1.1, "HSE06-D3(BJ)": -3.4, "rev-vdW-DF2": -1.5, "RPBE": -7.4, "ωB97M-V on a cluster": -4.3}, "spread_in_decades": 3.2}, {"celsius": 200, "log10_per_second": {"r²SCAN+rVV10": -0.4, "HSE06-D3(BJ)": -2.2, "rev-vdW-DF2": -0.7, "RPBE": -5.4, "ωB97M-V on a cluster": -2.9}, "spread_in_decades": 2.5}, {"celsius": 300, "log10_per_second": {"r²SCAN+rVV10": 0.1, "HSE06-D3(BJ)": -1.4, "rev-vdW-DF2": -0.2, "RPBE": -4.0, "ωB97M-V on a cluster": -2.0}, "spread_in_decades": 2.1}, {"celsius": 400, "log10_per_second": {"r²SCAN+rVV10": 0.5, "HSE06-D3(BJ)": -0.8, "rev-vdW-DF2": 0.2, "RPBE": -3.0, "ωB97M-V on a cluster": -1.3}, "spread_in_decades": 1.8}]}, {"of": "From the adsorbed complex over the saddle. The molecule can desorb instead, so this doesn't rank gases by how readily they react.", "rates": [{"celsius": 100, "log10_per_second": {"r²SCAN+rVV10": 0.3, "HSE06-D3(BJ)": -1.5, "rev-vdW-DF2": 0.9, "RPBE": 0.3, "ωB97M-V on a cluster": -2.3}, "spread_in_decades": 3.2}, {"celsius": 200, "log10_per_second": {"r²SCAN+rVV10": 3.1, "HSE06-D3(BJ)": 1.7, "rev-vdW-DF2": 3.6, "RPBE": 3.1, "ωB97M-V on a cluster": 1.1}, "spread_in_decades": 2.5}, {"celsius": 300, "log10_per_second": {"r²SCAN+rVV10": 5.0, "HSE06-D3(BJ)": 3.8, "rev-vdW-DF2": 5.4, "RPBE": 4.9, "ωB97M-V on a cluster": 3.2}, "spread_in_decades": 2.2}, {"celsius": 400, "log10_per_second": {"r²SCAN+rVV10": 6.3, "HSE06-D3(BJ)": 5.2, "rev-vdW-DF2": 6.6, "RPBE": 6.2, "ωB97M-V on a cluster": 4.8}, "spread_in_decades": 1.8}]}, {"of": "Backwards from the path's end over the saddle. The molecule can desorb instead, so this doesn't rank gases by how readily they react.", "rates": [{"celsius": 100, "log10_per_second": {"r²SCAN+rVV10": 6.2, "HSE06-D3(BJ)": 4.3, "rev-vdW-DF2": 5.5, "RPBE": null, "ωB97M-V on a cluster": 2.5}, "spread_in_decades": 3.7}, {"celsius": 200, "log10_per_second": {"r²SCAN+rVV10": 7.3, "HSE06-D3(BJ)": 5.9, "rev-vdW-DF2": 6.8, "RPBE": null, "ωB97M-V on a cluster": 4.4}, "spread_in_decades": 2.9}, {"celsius": 300, "log10_per_second": {"r²SCAN+rVV10": 8.0, "HSE06-D3(BJ)": 6.8, "rev-vdW-DF2": 7.6, "RPBE": null, "ωB97M-V on a cluster": 5.7}, "spread_in_decades": 2.3}, {"celsius": 400, "log10_per_second": {"r²SCAN+rVV10": 8.6, "HSE06-D3(BJ)": 7.5, "rev-vdW-DF2": 8.2, "RPBE": null, "ωB97M-V on a cluster": 6.6}, "spread_in_decades": 2.0}]}]}, "notes": ["A separate search over sites and conformers found no product of this equation alone that lies more than 0.05 eV below this path's.", "HSE06-D3(BJ)'s exact exchange is on VASP's coarser grid (PRECFOCK = Fast). "], "states": {"about": "All of these are r²SCAN+rVV10's, unless a key names another method. An atom's number is its place in the cell, and a bonded neighbour is any atom within about 1.3 times the sum of the covalent radii, which at a saddle can be a mere contact. Energies count from the surface before the step, with any arriving gas far away. An imaginary wavenumber is from DFT's curvature along a direction that the optimiser's model gave, so its size is roughly a lower limit. Stiff vibrations are the harmonic ones above 1300 cm⁻¹, of the atoms around the reacting bonds alone. A slab's gap and edges are those of the whole thin slab at its k-points, surface states and underside included, so they aren't the material's own. Where a molecule has no bound empty level, its LUMO is a state of its box. The dipole is the whole cell's, and is positive where its positive end is on top. Bader's charges are from VASP's smooth valence density, in basins that critic2 found, and in tests lay up to 0.23 e from those of our DFT code (about 6% of Si's, and 10% of H's). Bader's charges are left out where their basins were doubtful, and on a slab with covalent bonds between like atoms, where their signs can mislead. Hirshfeld's are on another scale, and are usually several times smaller. ", "in_order": [{"state": "the surface before the step", "is": "a minimum", "lengths_Å": {"Zr112–C113": 2.53, "Zr112–C114": 2.55, "Zr112–C115": 2.54, "Zr112–C116": 2.51, "Zr112–C117": 2.51}, "bonded_neighbours_Å": {"Zr112": "O98 2.00, N124 2.02, N133 2.13, C116 2.51, C117 2.51, C113 2.53, C115 2.54, C114 2.55, C123 2.77", "C113": "H118 1.08, C117 1.42, C114 1.42, Zr112 2.53", "C114": "H119 1.08, C115 1.41, C113 1.42, Zr112 2.55", "C115": "H120 1.08, C114 1.41, C116 1.41, Zr112 2.54", "C116": "H121 1.08, C115 1.41, C117 1.42, Zr112 2.51", "C117": "H122 1.08, C113 1.42, C116 1.42, Zr112 2.51"}, "bader_charges_e": {"Zr112": 2.34, "C113": -0.16, "C114": -0.16, "C115": -0.11, "C116": -0.15, "C117": -0.19}, "hirshfeld_charges_e": {"C113": -0.09, "C114": -0.09, "C115": -0.09, "C116": -0.09, "C117": -0.09}, "gap_eV": {"r²SCAN+rVV10": 4.05, "HSE06-D3(BJ)": 4.97}, "band_edges_from_the_vacuum_eV": {"r²SCAN+rVV10": {"highest_filled": -5.35, "lowest_empty": -1.3}, "HSE06-D3(BJ)": {"highest_filled": -5.95, "lowest_empty": -0.98}}, "dipole_e_Å": 0.49}, {"state": "the arriving gas", "is": "a molecule of H₂O", "lengths_Å": {"O141–H142": 0.96}, "stiff_vibrations_per_cm": [1629, 3778, 3882], "bonded_neighbours_Å": {"O141": "H142 0.96, H143 0.96", "H142": "O141 0.96"}, "bader_charges_e": {"O141": -1.25, "H142": 0.62}, "hirshfeld_charges_e": {"O141": -0.31, "H142": 0.15}, "homo_lumo_gap_eV": {"r²SCAN+rVV10": 7.19, "HSE06-D3(BJ)": 7.95}}, {"state": "the adsorbed complex", "is": "a minimum off the path, the lowest that was found with the gas whole, which may lie at another site", "energy_eV": -0.81, "lengths_Å": {"O141–H142": 0.96, "H143–O105": 1.64, "O141–H103": 1.75}, "bonded_neighbours_Å": {"H103": "O100 0.98", "O105": "H109 1.04, Si82 1.61", "O141": "H142 0.96, H143 1.00", "H142": "O141 0.96", "H143": "O141 1.00"}, "hirshfeld_charges_e": {"H103": 0.11, "O105": -0.27, "O141": -0.2, "H142": 0.17, "H143": 0.12}, "gap_eV": {"r²SCAN+rVV10": 4.04, "HSE06-D3(BJ)": 4.92}, "dipole_e_Å": 0.78}, {"state": "the path's start", "is": "a minimum", "energy_eV": 0.0, "lengths_Å": {"H142–C113": 1.9, "Zr112–O141": 2.24, "O141–H142": 1.0, "Zr112–C113": 3.85, "Zr112–C114": 3.05, "Zr112–C115": 2.67, "Zr112–C116": 3.43, "Zr112–C117": 4.05}, "other_bonds_since_the_reactants": "O104–Zr112 formed"}, {"state": "the saddle", "is": "a saddle", "energy_eV": 0.33, "lengths_Å": {"H142–C113": 1.34, "Zr112–O141": 2.08, "O141–H142": 1.3, "Zr112–C113": 3.79, "Zr112–C114": 3.22, "Zr112–C115": 3.06, "Zr112–C116": 3.69, "Zr112–C117": 4.1}, "angles_deg": {"O141–H142–C113": 167, "Zr112–C113–H142": 38, "H142–O141–Zr112": 113, "C113–Zr112–O141": 41, "C114–Zr112–O141": 62, "C115–Zr112–O141": 77, "C116–Zr112–O141": 67, "C117–Zr112–O141": 47}, "imaginary_wavenumber_per_cm": 933, "bonded_neighbours_Å": {"Zr112": "O98 1.99, O141 2.08, O104 2.46, N124 2.02, N133 2.17", "C113": "H118 1.09, H142 1.34, C114 1.44, C117 1.45", "C114": "H119 1.08, C115 1.38, C113 1.44", "C115": "H120 1.08, C114 1.38, C116 1.44", "C116": "H121 1.09, C117 1.38, C115 1.44", "C117": "H122 1.08, C116 1.38, C113 1.45", "O141": "H143 0.97, Zr112 2.08", "H142": "C113 1.34"}, "bader_charges_e": {"Zr112": 2.52, "C113": -0.13, "C114": -0.04, "C115": -0.21, "C116": -0.07, "C117": -0.1, "O141": -1.29, "H142": 0.42}, "hirshfeld_charges_e": {"C113": -0.1, "C114": -0.06, "C115": -0.09, "C116": -0.08, "C117": -0.05, "O141": -0.31, "H142": 0.07}, "gap_eV": {"r²SCAN+rVV10": 3.54, "HSE06-D3(BJ)": 4.5}, "dipole_e_Å": 0.12, "other_bonds_since_the_reactants": "O104–Zr112 formed"}, {"state": "the path's end", "is": "a minimum", "energy_eV": -0.17, "lengths_Å": {"H142–C113": 1.1, "Zr112–O141": 1.97, "O141–H142": 2.51, "Zr112–C113": 4.64, "Zr112–C114": 4.32, "Zr112–C115": 4.18, "Zr112–C116": 4.42, "Zr112–C117": 4.67}, "bonded_neighbours_Å": {"Zr112": "O141 1.97, O98 1.99, O104 2.51, N124 2.03, N133 2.18", "C113": "H142 1.10, H118 1.10, C114 1.49, C117 1.50", "C114": "H119 1.08, C115 1.35, C113 1.49", "C115": "H120 1.08, C114 1.35, C116 1.46", "C116": "H121 1.09, C117 1.35, C115 1.46", "C117": "H122 1.08, C116 1.35, C113 1.50", "O141": "H143 0.97, Zr112 1.97", "H142": "C113 1.10"}, "hirshfeld_charges_e": {"C113": -0.07, "C114": -0.03, "C115": -0.05, "C116": -0.04, "C117": -0.04, "O141": -0.4, "H142": 0.05}, "gap_eV": {"r²SCAN+rVV10": 3.42, "HSE06-D3(BJ)": 4.46}, "dipole_e_Å": 0.3, "other_bonds_since_the_reactants": "O104–Zr112 formed"}, {"state": "the surface after the step", "is": "a minimum", "lengths_Å": {"Zr112–O141": 1.97}, "stiff_vibrations_per_cm": [3863], "bonded_neighbours_Å": {"Zr112": "O141 1.97, O98 1.99, O104 2.50, N124 2.03, N133 2.15", "O141": "H143 0.96, Zr112 1.97"}, "bader_charges_e": {"Zr112": 2.52, "O141": -1.32}, "hirshfeld_charges_e": {"O141": -0.41}, "gap_eV": {"r²SCAN+rVV10": 4.07, "HSE06-D3(BJ)": 4.84}, "band_edges_from_the_vacuum_eV": {"r²SCAN+rVV10": {"highest_filled": -5.35, "lowest_empty": -1.28}, "HSE06-D3(BJ)": {"highest_filled": -5.97, "lowest_empty": -1.13}}, "dipole_e_Å": 0.27, "other_bonds_since_the_reactants": "O104–Zr112 formed"}, {"state": "the leaving gas", "is": "a molecule of C₅H₆", "lengths_Å": {"H142–C113": 1.1}, "bonded_neighbours_Å": {"C113": "H118 1.10, H142 1.10, C114 1.50, C117 1.50", "C114": "H119 1.08, C115 1.35, C113 1.50", "C115": "H120 1.08, C114 1.35, C116 1.46", "C116": "H121 1.08, C117 1.35, C115 1.46", "C117": "H122 1.08, C116 1.35, C113 1.50", "H142": "C113 1.10"}, "hirshfeld_charges_e": {"C113": -0.07, "C114": -0.05, "C115": -0.06, "C116": -0.06, "C117": -0.05, "H142": 0.06}, "homo_lumo_gap_eV": {"r²SCAN+rVV10": 4.14, "HSE06-D3(BJ)": 4.99}}]}, "structures": {"about": "Positions in Å of the reacting groups and the atoms that hold them, with the vacuum along +z. The slab is periodic in its plane, so two bonded atoms may be printed a cell apart. The minima and saddles are r²SCAN+rVV10's.", "the path's start": "Zr112 2.57 11.52 15.56; C113 4.87 9.47 17.87; C114 4.01 10.57 18.07; C115 4.54 11.68 17.36; C116 5.77 11.26 16.76; C117 5.96 9.91 17.07; H118 4.76 8.48 18.29; H119 3.13 10.58 18.70; H120 4.24 12.71 17.52; H121 6.49 11.91 16.29; H122 6.81 9.30 16.76; O141 3.35 9.43 15.43; H142 3.88 9.25 16.25; H143 3.87 9.03 14.70", "the saddle": "Zr112 2.57 11.47 15.50; C113 5.13 9.68 17.64; C114 4.34 10.79 18.10; C115 4.83 11.94 17.51; C116 6.02 11.61 16.78; C117 6.23 10.25 16.89; H118 5.18 8.72 18.14; H119 3.47 10.72 18.74; H120 4.45 12.94 17.67; H121 6.67 12.32 16.28; H122 7.04 9.68 16.45; O141 3.49 9.60 15.59; H142 4.32 9.49 16.59; H143 3.90 9.09 14.87", "the path's end": "Zr112 2.49 11.46 15.46; C113 6.56 10.08 17.23; C114 5.85 11.04 18.13; C115 5.97 12.29 17.63; C116 6.74 12.24 16.40; C117 7.09 10.95 16.13; H118 7.37 9.54 17.74; H119 5.33 10.75 19.03; H120 5.56 13.19 18.07; H121 7.00 13.10 15.79; H122 7.70 10.60 15.32; O141 3.60 9.91 15.96; H142 5.87 9.31 16.86; H143 4.00 9.23 15.40"}, "notes_on_the_results": {"doubts": ["The path's start lies 0.81 eV above the adsorbed complex. No path up to it was converged, so a higher saddle may lie there. Or a much easier way may start from that complex.", "One of the potential's lowest adsorbed complexes reacted as DFT relaxed it, by this step or another, so there may be a way with no barrier, or a deeper well before the saddle.", "The path starts where Zr112–C113, Zr112–C116 and Zr112–C117 parted already. No path up to there was converged, so a higher saddle may come first."]}, "run_times": ["search for the lowest product with the learned potential PET-MAD and D3(BJ), 2 runs (143 to 150 atoms): 521 to 1,082 s each on 16 vCPUs (AMD EPYC).", "first guesses at the step's saddles with the learned potential PET-MAD and D3(BJ), 2 runs (143 to 150 atoms): 558 to 723 s each on 16 vCPUs (AMD EPYC).", "relaxations with a learned potential, and not DFT, 3 runs (132 to 143 atoms): 39 to 59 s each on one shared H100.", "checks of the proposed structures with the learned potential PET-MAD and D3(BJ), 3 runs (143 to 150 atoms): 91 to 605 s each on 8 vCPUs (AMD EPYC, Intel Xeon).", "search for the step's paths with the learned potential PET-MAD and D3(BJ) (143 atoms): 8,876 s on 16 vCPUs (AMD EPYC).", "searches for saddles and their ends with a learned potential, and not DFT, 3 runs (143 atoms): 19 to 341 s each on one shared H100.", "single points of a molecule or a capped cluster in HSE06-D3(BJ), ωB97M-V, r²SCAN+rVV10, in a triple-zeta basis, in PySCF, 4 runs (28 to 31 atoms): 225 to 592 s each on 16 vCPUs (AMD EPYC, Intel Xeon).", "single points of a molecule or a capped cluster in HSE06-D3(BJ), ωB97M-V, r²SCAN+rVV10, in a triple-zeta basis, in PySCF, 3 runs (3 to 20 atoms): 15 to 130 s each on 8 vCPUs (AMD EPYC, Intel Xeon)."]}